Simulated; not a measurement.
{"formula": "NaCa2AsO", "space_group": "P4/mmm", "property": "effective masses", "method": {"name": "r²SCAN without spin–orbit coupling or phonons, as the bare bands' conductivity masses, averaged over each edge's carriers at 300 K", "program": "The DFT code and BoltzTraP2 26.3.1", "known_error": "In our tests against HSE06 with spin–orbit coupling, r²SCAN's mean masses were 8% off for the electrons of 12 semiconductors and 13% off for the holes of nine, which were mostly too light."}, "notes": ["A carrier's mass is the harmonic mean over directions.", "The distance to the next band is the least at one k-point, among the states within 0.1 eV of the edge.", "The remaining notes are on the crystal's structure and ground state.", "The gap in r²SCAN is typically 20 to 30% too narrow, by our tests."], "structure": {"cell": {"a": 4.666, "c": 4.444}, "sites": [["Na", "1a", 0, 0, 0], ["Ca", "2e", 0, 0.5, 0.5], ["As", "1c", 0.5, 0.5, 0], ["O", "1b", 0, 0, 0.5]], "relaxed_in": "r²SCAN", "starting_structure": "a calculated one from the Alexandria database"}, "values": {"electron_mass_mₑ": 0.29, "electron_masses_by_direction_mₑ": {"in the ab plane": 0.52, "along c": 0.15}, "electron_density_of_states_mass_mₑ": 0.32, "effective_density_of_conduction_states_at_300_K_per_cm3": 4.6e+18, "conduction_bottom_at": "Γ", "distance_to_the_next_conduction_band_eV": 1.12, "hole_mass_mₑ": 0.28, "hole_masses_by_direction_mₑ": {"in the ab plane": 0.93, "along c": 0.12}, "hole_density_of_states_mass_mₑ": 0.44, "effective_density_of_valence_states_at_300_K_per_cm3": 7.2e+18, "valence_top_at": "Γ", "distance_to_the_next_valence_band_eV": 0.1}, "ground_state": {"method": "r²SCAN", "program": "dft", "energy_above_hull_meV_per_atom": 50, "magnetic_order": "none"}, "run_times": {"this_property": ["r²SCAN single point with band energies, 6 runs (5 atoms, 5×5×5 k-mesh): from 9 s (bands at 81 k-points) to 12 s (bands at 320 k-points) on 4 vCPUs (Intel Xeon), summing to 64 s.", "BoltzTraP2, band interpolation and Boltzmann transport (5 atoms, 4 bands, 425 irreducible k-points): 29 s on 4 vCPUs (AMD EPYC).", "Together these used 6.2 vCPU-minutes."]}}